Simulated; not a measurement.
{"formula": "SnF4", "space_group": "I4/mmm", "property": "relaxed structure and ground state", "method": {"name": "OFR2", "program": "VASP 6.6.1", "in_general": "The crystal is relaxed with density functional theory in VASP, a plane-wave PAW code, using OFR2, a meta-GGA functional that takes the density's Laplacian in place of the orbitals' kinetic energy, with spin. DFT starts from a learned potential's guess (PET-MAD or PET-OMat) where that lies near the starting structure, and from the starting structure too where the guess goes far. A few collinear magnetic orders are tried wherever a moment survives, and the relaxation keeps the starting symmetry unless such an order lowers it. All this is at 0 K, for perfectly ordered crystals, without zero-point energy, spin–orbit coupling, a Hubbard U or long-range dispersion forces. VASP gives the energies, forces and stresses, and our own optimiser moves the atoms and the cell, with the stress corrected for the finite cutoff. In our tests 14 of 17 magnets with up to four atoms gave a result, for 4 to 38 core-hours each, and most larger ones hadn't after three hours on 16 CPUs. Its stress missed its energy's slope by enough to move the volumes of elemental H, Mn and Fe by 4 to 5%, and its forces on Zr were noisy by up to 0.08 eV/Å. Two elements that it doesn't take here converged in it to energies that seem too low by over 0.1 eV per atom, and a compound could do the same.", "caveats": ["In our tests this functional took one or more elements, which it isn't run on, to energies that seem too low by over 0.1 eV per atom. A compound could do the same."]}, "values": {"volume_Å3_per_atom": 13.06, "density_g_per_cm3": 4.95, "formation_energy_eV_per_atom": -2.358, "band_gap_eV": 3.46, "least_direct_gap_eV": 3.67, "magnetic_order": "none"}, "structure": {"cell": {"a": 4.083, "c": 7.832}, "sites": [["Sn", "2a", 0, 0, 0], ["F", "4c", 0, 0.5, 0], ["F", "4e", 0, 0, 0.2414]], "relaxed_in": "OFR2", "starting_structure": "a measured one from the Crystallography Open Database", "before_relaxation": {"space_group": "I4/mmm", "cell": {"a": 4.05, "c": 7.93}, "sites": [["Sn", "2a", 0, 0, 0], ["F", "4c", 0, 0.5, 0], ["F", "4e", 0, 0, 0.237]]}}, "measured": ["Measured at an unlisted temperature: a = 4.050 Å and c = 7.930 Å (Naturwissenschaften 49, 254, 1962; COD 1528582). The relaxed volume is 0.4% larger. In the measured cell, the relaxed fractional coordinates put every atom within 0.04 Å of its measured place."], "notes_on_the_results": {"notes": ["Relaxed SnF₄: space group I4/mmm, 5 atoms in the primitive cell, 13.06 Å³ per atom, 4.95 g/cm³", "Neighbours: Sn has 6 F (2 at 1.89 and 4 at 2.04 Å) [SnF₆ octahedron]. F1 has 2 Sn at 2.04 Å (180° apart). F2 has 1 Sn at 1.89 Å.", "The strongest bonds, judged by their lengths, form layers, and the shortest contact between those is F–F at 2.88 Å.", "Formation energy: −2.358 eV per atom, from grey Sn (space group Fd-3m) and F₂ molecules.", "Magnetism: no moments survive from a start with parallel spins.", "Band gap (OFR2): 3.46 eV, indirect, from the zone-boundary point k = (0.5, 0.5, 0) to Γ. The least direct gap is 3.67 eV, at Γ. Here k is in the reciprocal axes of the conventional cell."]}, "run_times": {"this_calculation": ["VASP, OFR2 single point (5 atoms, 75 k-points, spin-polarised, light settings): 38 s on 4 vCPUs (Intel Xeon).", "The learned potential PET-OMat, finite-difference Hessian to precondition DFT's relaxation, 2 runs (5 atoms): 8 s each on 4 vCPUs.", "VASP, OFR2 relaxation, 2 runs (5 atoms): 1.8 min (288 k-points, 3 steps) and 1.9 min (75 k-points, 4 steps) on 4 vCPUs (Intel Xeon).", "VASP, OFR2 single point with band energies (5 atoms, 128 k-points, bands at 97 k-points): 98 s on 4 vCPUs (Intel Xeon).", "Together these used 25 vCPU-minutes."]}}